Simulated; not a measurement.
{"property": "core-level binding energies and their shifts (XPS)", "surface": "β-Si₃N₄(0001) with 6.0 NH₂ and 6.0 NH per nm²", "species": "Si(OEt)4 (tetraethoxysilane), adsorbed whole. No atom of it is within bonding distance of the surface. It accepts 2 hydrogen bonds.", "structure_from": "r²SCAN+rVV10 in our DFT code relaxed it, after a search with a learned potential. It's the lowest structure found in which the adsorbate stays whole, and its reactions, which may lead lower, weren't searched for. In that functional it lies at -0.84 eV from the clean slab and the free adsorbate.", "series": ["Core levels after adsorption of the compounds SiX4 on β-Si₃N₄(0001) with 6.0 NH₂ and 6.0 NH per nm², changing the ligands", "Core levels after adsorption of Si(OEt)4 on NHx-ended nitrides, changing the nitride", "Core levels after adsorption of Si(OEt)4 on the metals, nitrides and oxides that meet in selective deposition, changing the surface", "Core levels after adsorption of Si(OEt)4 on β-Si₃N₄(0001), changing how the surface is ended"], "slab": "The slab was cut from the bulk crystal, with five atomic planes. Its lowest layers are held at the bulk's places, and their cut bonds are capped with H. Its top was annealed with the learned potential PET-MAD-S 1.6, and r²SCAN+rVV10 then chose among several forms. Here its cell has 46 Si, 69 N, 65 H, 8 C and 4 O in all, on 1.50 nm², which makes 0.67 of the added species per nm². The crystal's own narrow channels run straight through the slab, to its held back.", "definition": "A binding energy is the energy that takes one electron out of that atom's core shell, with the other electrons relaxed and the nuclei held, as in the main line of an X-ray photoelectron spectrum (XPS). It counts from the clean face's vacuum level, with the substrate's own lines held where they are on the clean face, as spectra are aligned in practice. A measured spectrum counts from the sample's Fermi level, and so lies several eV lower, so it's the distances between the lines here, the substrate's included, that compare with one. A shift is this line less the other, so that a positive one is a higher binding energy. Its initial-state part is the change in the depth of the shell's Kohn–Sham level without a hole, and its final-state part is the rest, which is negative where the hole is better screened. Satellites, multiplets and vibrations are left out.", "method": "Plane-wave PAW DFT in VASP 6.6.1, in r²SCAN, HSE06 and PBEsol, all on that one structure, with a cutoff of 450 eV, real-space projectors, Gaussian smearing of 0.05 eV, the Γ point, and the Coulomb kernel cut off across the vacuum. The PAW files are Si_GW, N_GW, H, C and O. Each energy is the difference of two self-consistent total energies, with and without the hole (ΔSCF). The hole is spherical and has no spin, and the rest of the core is frozen. The runs have no spin. The electron leaves the slab. Our own classical correction turns the thin slab, with a hole in every cell, into a thick solid with one hole. It treats the hole as a charge in a layered dielectric (after Komsa and Pasquarello, Phys. Rev. Lett. 110, 095505, 2013), whose permittivity is the slab's own answer to a field in r²SCAN. With a hole the bands' fillings are held, with few or no empty bands, so VASP's warnings of too few bands and of their order are expected. The energy is minimised until a step gains under 3 meV, or for at most 16 steps (twice, if those still gain over 30), in PBEsol from the ground state's orbitals, and then in each other functional from the last one's. That aims at the state which grows out of the ground state, though where the hole pulls an empty level down, electrons can drift into it. Charges are Bader's, from critic2, and count the hole's own. They're only a rough guide to a shift, since a hole makes its atom's basin swell, and the border between two atoms of one element moves easily. So a species' gain of Bader electrons overstates what the hole draws from the slab, most of all where its atom is bonded to the surface. A bond here is a distance within about 0.4 Å of the sum of two covalent radii.", "scale": "The calculation gives only differences, so each functional is made to match one measured line of each element, which no shift depends on: Si 2p3/2 at 107.1 eV in SiH4 gas (our estimate from the 107.3 eV that Ozaki et al., 2016 give for Si 2p, which we take for the doublet's centre); O 1s at 539.9 eV in H2O gas (as given by Ozaki et al., 2016); C 1s at 290.84 eV in CH4 gas (as given by Wang and Chong, 2025); N 1s at 405.52 eV in NH3 gas (as given by Jana and Herbert, 2023).", "known_errors": "Our lab check was on OH, water and small molecules on oxides, half of them on TiO₂. r²SCAN missed 14 measured shifts between two lines of one element in one sample by 0.30 eV on average, or 11% of their mean size (HSE06 by 0.31 eV and PBEsol by 0.29 eV), and by 1.1 at most, and had the right sign in 14 of the 14 of 0.2 eV or more. It missed 4 distances between lines of unlike elements by 0.34 eV on average, or 0.16% (HSE06 by 0.26 eV and PBEsol by 0.53 eV), and by 0.5 at most. That met our own marks. It had no case like this one, with such a species on this sort of substrate, so these values' errors may be larger. On the molecules by which we chose the PAW files, r²SCAN's shifts differed on average from those of all-electron PySCF, whose whole core relaxes, by 0.18 eV for Si (7%; 6 molecules; 0.11 eV in the final-state part alone), 0.03 eV for O (2%; 8 molecules; 0.05 eV in the final-state part alone), 0.05 eV for C (1%; 10 molecules; 0.03 eV in the final-state part alone) and 0.04 eV for N (1%; 8 molecules; 0.02 eV in the final-state part alone). In tests on a few insulators and semiconductors, a line moved by 0.03 eV on average and 0.16 at most with the holes twice as far apart, at the same coverage (21 holes, in PBEsol); by 0.03 eV on average and 0.10 at most with a thicker slab (9 holes, in PBEsol); by 0.01 eV on average and 0.08 at most with a finer k-mesh (15 holes, in PBEsol); by 0.03 eV on average and 0.13 at most with a cutoff of 600 eV and exact projectors (9 holes, in r²SCAN). Between our thin slabs of one compound, the distance of the substrate's own lines from each other varies by up to about 0.4 eV (0.7 in SrTiO₃). No shift of a surface species from a free molecule was checked against measurements, and such a one also has the error of the face's vacuum level. The lines are for this coverage, and include the field of the species in the other cells. In three PBEsol tests outside metals, a quarter of the coverage moved a line by 0.14 to 0.37 eV, or 14 to 27% of the species' change to the vacuum level. A line also depends on its structure: bonds 0.02 Å shorter moved one molecule's Hf 4f by 0.22 eV.", "substrate": {"about": "Its own lines are of a hole on one atom near the clean slab's middle, which is only 4 Å under its outermost atoms, moved by their initial-state shifts to the mean of that element's atoms there.", "binding_energy_eV": {"Si 2p3/2": {"r²SCAN": 104.67, "HSE06": 104.68, "PBEsol": 104.55}, "N 1s": {"r²SCAN": 400.42, "HSE06": 400.44, "PBEsol": 400.55}}, "standard_deviation_of_those_atoms'_levels_in_r²SCAN_eV": {"Si": 0.05, "N": 0.1}, "electronic_permittivity_in_the_slab's_middle_in_r²SCAN": 4.1, "change_of_the_vacuum_level_from_the_clean_face's_in_r²SCAN_eV": -0.11}, "lines": [{"line": "Si 2p3/2", "atom": "Si1", "which_is": "Si in Si(OEt)4 (which has no bond to the surface), bonded to 4 O", "atoms_like_it_with_itself": 1, "bond_lengths_ang": {"O": [1.62, 1.63, 1.63, 1.63]}, "height_over_the_clean_face's_outermost_heavy_atom_ang": 3.5, "binding_energy_eV": {"r²SCAN": 106.9, "HSE06": 106.93, "PBEsol": 106.72}, "shifts": [{"from": "the substrate's own line", "eV": {"r²SCAN": 2.23, "HSE06": 2.26, "PBEsol": 2.17}, "initial-state_part_in_r²SCAN_eV": 1.26, "final-state_part_in_r²SCAN_eV": 0.97}, {"from": "free Si(OEt)4's Si bonded to 4 O", "eV": {"r²SCAN": -0.6, "HSE06": -0.61, "PBEsol": -0.64}, "initial-state_part_in_r²SCAN_eV": 0.17, "final-state_part_in_r²SCAN_eV": -0.77}], "in_r²SCAN": {"bader_charge_without_and_with_the_hole_e": [3.19, 3.41], "species'_gain_of_bader_electrons_with_the_hole": 0.05, "correction_for_the_hole's_images_already_included_eV": 2.66}}, {"line": "O 1s", "atom": "O2", "which_is": "O in Si(OEt)4 (which has no bond to the surface), bonded to C and Si", "atoms_like_it_with_itself": 4, "bond_lengths_ang": {"C": [1.43], "Si": [1.63]}, "height_over_the_clean_face's_outermost_heavy_atom_ang": 5.0, "binding_energy_eV": {"r²SCAN": 537.05, "HSE06": 537.02, "PBEsol": 537.11}, "shifts": [{"from": "free Si(OEt)4's O bonded to C and Si", "eV": {"r²SCAN": -0.51, "HSE06": -0.52, "PBEsol": -0.55}, "initial-state_part_in_r²SCAN_eV": 0.14, "final-state_part_in_r²SCAN_eV": -0.65}], "in_r²SCAN": {"bader_charge_without_and_with_the_hole_e": [-1.4, -0.78], "species'_gain_of_bader_electrons_with_the_hole": 0.05, "range_of_the_like_atoms'_initial-state_shifts_from_this_one_eV": [-0.09, 0.12], "correction_for_the_hole's_images_already_included_eV": 2.81}}, {"line": "C 1s", "atom": "C3", "which_is": "C in Si(OEt)4 (which has no bond to the surface), bonded to 2 H, O and C", "atoms_like_it_with_itself": 4, "bond_lengths_ang": {"H": [1.09, 1.1], "O": [1.44], "C": [1.51]}, "height_over_the_clean_face's_outermost_heavy_atom_ang": 2.7, "binding_energy_eV": {"r²SCAN": 291.03, "HSE06": 291.07, "PBEsol": 290.96}, "shifts": [{"from": "free Si(OEt)4's C bonded to 2 H, O and C", "eV": {"r²SCAN": -0.97, "HSE06": -0.97, "PBEsol": -1.03}, "initial-state_part_in_r²SCAN_eV": -0.03, "final-state_part_in_r²SCAN_eV": -0.94}], "in_r²SCAN": {"bader_charge_without_and_with_the_hole_e": [0.48, -0.57], "species'_gain_of_bader_electrons_with_the_hole": 0.06, "range_of_the_like_atoms'_initial-state_shifts_from_this_one_eV": [-0.04, 0.17], "correction_for_the_hole's_images_already_included_eV": 2.58}}, {"line": "C 1s", "atom": "C4", "which_is": "C in Si(OEt)4 (which has no bond to the surface), bonded to 3 H and C", "atoms_like_it_with_itself": 4, "bond_lengths_ang": {"H": [1.09, 1.09, 1.09], "C": [1.51]}, "height_over_the_clean_face's_outermost_heavy_atom_ang": 3.9, "binding_energy_eV": {"r²SCAN": 289.76, "HSE06": 289.76, "PBEsol": 289.73}, "shifts": [{"from": "free Si(OEt)4's C bonded to 3 H and C", "eV": {"r²SCAN": -0.67, "HSE06": -0.68, "PBEsol": -0.72}, "initial-state_part_in_r²SCAN_eV": 0.03, "final-state_part_in_r²SCAN_eV": -0.7}], "in_r²SCAN": {"bader_charge_without_and_with_the_hole_e": [0.02, -1.12], "species'_gain_of_bader_electrons_with_the_hole": 0.04, "range_of_the_like_atoms'_initial-state_shifts_from_this_one_eV": [-0.31, 0.08], "correction_for_the_hole's_images_already_included_eV": 2.7}}], "agreement_of_the_functionals": {"shifts_whose_sign_they_agree_on": 5, "shifts_whose_sign_they_disagree_on": 0, "their_mean_span": "0.05 eV, or 5% of the shifts' mean size"}, "clean_face's_top_atoms'_binding_energies_in_r²SCAN_eV": ["Si bonded to 4 N, 1.4 Å deep: 104.83", "Si bonded to 4 N, 2.9 Å deep: 104.71"], "structure": {"about": "In Å, with z along the outward normal. The atoms with lines are numbered, and the rest of the species and the slab's nearest atoms follow.", "cell_ang": [[13.158, 0.0, 0.0], [-6.579, 11.395, 0.0], [0.0, 0.0, 26.0]], "atoms": ["Si1 0.00 0.00 0.00", "O2 -0.66 0.18 1.47", "C3 0.35 2.57 -0.82", "C4 0.25 3.41 0.44", "C -2.41 -2.24 -0.46", "C -2.51 -0.75 -0.73", "O -1.24 -0.17 -1.05", "H -1.76 -2.44 0.39", "H -2.02 -2.77 -1.33", "H -3.40 -2.64 -0.23", "H -2.93 -0.23 0.13", "H -3.16 -0.56 -1.60", "C 1.15 0.70 3.02", "C -0.03 -0.19 2.70", "H 1.60 0.40 3.97", "H 1.91 0.64 2.25", "H 0.83 1.74 3.11", "H 0.30 -1.24 2.63", "H -0.79 -0.12 3.47", "C 1.92 -3.20 -1.01", "C 1.93 -1.69 -0.91", "O 1.00 -1.27 0.09", "H 2.21 -3.65 -0.06", "H 0.93 -3.55 -1.28", "H 2.62 -3.53 -1.79", "H 2.92 -1.32 -0.63", "H 1.68 -1.25 -1.88", "O 0.87 1.26 -0.54", "H 1.22 3.49 0.92", "H -0.10 4.42 0.18", "H -0.45 2.97 1.15", "H -0.63 2.48 -1.31", "H 1.03 3.03 -1.54", "H -1.77 1.12 -2.65", "H 1.58 1.05 -2.61", "H -0.46 -1.67 -2.64", "H 1.78 -1.76 -4.29", "H -3.59 -2.25 -3.38", "H 3.71 -1.51 -3.37", "H -0.58 -3.16 -3.39", "H 4.89 -2.42 -2.62", "N -0.27 -2.19 -3.48", "H -2.84 -0.45 -4.31", "N 4.37 -2.26 -3.48", "N 2.00 1.35 -3.49", "H 0.58 2.90 -4.28", "H -0.58 4.44 -3.35", "H 3.73 -4.27 -4.29", "H -4.97 -2.82 -2.62", "N -2.21 1.49 -3.48", "H 2.97 -6.05 -3.34", "H -2.87 2.23 -3.29", "N -4.58 -2.45 -3.48", "H 2.98 1.55 -3.37", "N 2.20 -1.13 -4.97", "H -0.36 5.93 -2.62", "H 0.59 -4.70 -4.29"]}, "run_times": ["the ground state of a slab in VASP, in PBEsol and then r²SCAN and then HSE06, with its answer to a field (192 atoms): 2,515 s on 16 vCPUs (Intel Xeon).", "a core hole of a slab in VASP, in PBEsol and then r²SCAN and then HSE06, 4 runs (192 atoms): 988 to 1,772 s each on 16 vCPUs (AMD EPYC, Intel Xeon)."]}